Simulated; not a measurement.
{"formula": "MnPd4Al5", "space_group": "P4/mmm", "property": "magnetic moments under pressure", "method": {"name": "r²SCAN, from cells of slightly less and more volume with the shape and atoms relaxed, at 0 K", "program": "dft", "known_error": "In our tests of r²SCAN on three strongly magnetic metals, the net moment's fall with pressure was within 12% of the measured one in two of them, but three times too small in YFe₂, and in 29 crystals whose d ln m/d ln V was 1 or more, another meta-GGA found no magnetic order in half, and typically differed by a factor of two in the rest."}, "notes": ["The remaining notes are on the crystal's structure and ground state.", "r²SCAN can give a metal moments that are too large, or that the real one lacks, and can choose the wrong order."], "caution": "The crystal's structure or ground state is in some doubt; see the notes after the results.", "structure": {"cell": {"a": 3.005, "c": 15.719}, "sites": [["Mn", "1a", 0, 0, 0], ["Pd", "2g", 0, 0, 0.2024], ["Pd", "2g", 0, 0, 0.4001], ["Al", "1d", 0.5, 0.5, 0.5], ["Al", "2h", 0.5, 0.5, 0.1023], ["Al", "2h", 0.5, 0.5, 0.3017]], "relaxed_in": "r²SCAN", "starting_structure": "a calculated one from the Alexandria database"}, "values": {"log_moment_slope_with_log_volume": 1.24, "hydrostatic_bulk_modulus_GPa": 146}, "ground_state": {"method": "r²SCAN", "program": "dft", "energy_above_hull_meV_per_atom": 40, "magnetic_order": "antiferromagnetic", "kind_of_order_is_decided_in_this_method": false}, "notes_on_the_results": {"notes": ["With 2% less and more volume (steps of 0.02 in ln V), and the shape and atoms relaxed, in the same magnetic order, the pressure changes by +3.06 and −2.79 GPa, which is a bulk modulus of 146 GPa. Each 1% of volume changes a by 0.35% and c by 0.31%.", "The integral of the spin density's size, which is 0.38 μB per atom, changes by −2.53% when squeezed and by +2.43% when stretched, so d ln m/d ln V is 1.24.", "The remaining notes are on the crystal's structure and ground state.", "The magnetic order is undecided, since the lowest states are too close to rank with confidence."]}, "run_times": {"this_property": ["r²SCAN relaxation in a fixed cell, 5 runs (20 atoms, 324 k-points, spin-polarised): from 19 s to 34 s (both of those: 3 steps) on 16 vCPUs, summing to 2.3 min."]}}